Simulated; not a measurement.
{"step": "C2H4* → CH2CH* + H*", "face": "NiSi₂(111)", "about": "Part of a network of reactions for the thermal atomic layer deposition of NiSi2 on itself. The slab was cut from the crystal at rev-vdW-DF2's lattice (a = 5.437 Å), and is 10.9 Å thick, with its lowest 50% of atoms held and Si outermost. In rev-vdW-DF2 it had the lowest surface energy of 18 endings of 9 low-index faces that aren't polar, each in its smallest cell, at chemical potentials midway between those of the film's equilibria with its two neighbouring solids. In rev-vdW-DF2's tests of this slab with Cl, CO and an adatom, a finer k-mesh than the energies' moved an energy of adsorption by up to 0.02 eV (2.5%), a wider cell (where the site was the same) by 0.009 eV (1.1%), and more held layers by 0.01 eV (1.2%), where the percentages are of those energies' mean size.", "method": "Plane-wave PAW DFT in our DFT code. rev-vdW-DF2 made the structures and vibrations, from starts that learned potentials proposed, and r²SCAN+rVV10, optB88-vdW and RPBE are single points on those structures. optB88-vdW is close kin to rev-vdW-DF2, so their agreement shows little, and RPBE has no dispersion, so it binds large fragments too weakly. A star marks what is adsorbed. Each fragment is alone in its cell on a clean face, where a film that grows is crowded and rough. Energies are electronic, with no zero-point energy unless they say so. The slab is Ni36Si72, with its lowest 54 atoms held, in a cell of 1.15 nm² by 27.5 Å, with a dipole correction. Its k-mesh is 2×2 shifted for structures and 3×3 shifted for energies, which are extrapolated from a Gaussian smearing of 0.2 eV. Each energy had a search for lower electronic states. rev-vdW-DF2's also tested for a magnet, and the other methods have spin only where it found one. Wavenumbers are with the slab held still, so by the reduced mass the stretch of a bond to one of its atoms is too low, by up to about half where that atom is much the lighter. Reactants and products are each at their lowest found, and apart, from runs that aren't among those timed here. Free molecules and solids were relaxed in rev-vdW-DF2 too, in cells and meshes of their own, and each method has one cutoff for them and the slab. Atoms count as bonded within 1.22 times the sum of their covalent radii plus 0.1 Å, and hollows of different stacking aren't told apart.", "search": "The learned potential PET-MAD began 18 scans and 40 guesses with the bonds half made, and refined the lowest, which it also tried at 24 other places. Another learned potential climbed from 32 copies of the lowest tops. DFT tried 2 of the lowest paths, and a lower one may exist. Moves between sites and conformers are taken to be faster than the step. One calculator jumped between all these structures, which is the likely cause of any warning on its trajectory's energy.", "known_errors": ["Against 15 barriers of small molecules on Ru, Rh, Ir and NiAl, derived from measurements (three are those of functionals that match molecular beams, one of them RPBE), the mean absolute error was 0.41 eV (46% of the mean size) in rev-vdW-DF2, 0.50 (55%) in r²SCAN+rVV10, 0.35 (39%) in optB88-vdW and 0.16 (18%) in RPBE. On average rev-vdW-DF2 put the 7 from the gas 0.56 eV (77%) too low, the 5 splittings on the surface 0.29 eV (31%) too low and the 3 recombinations 0.28 eV (22%) too high. In rev-vdW-DF2, 29 differences between them of over 0.2 eV (0.87 on average) were 58% off, and 86% had the right sign. So rev-vdW-DF2 missed our pass mark (0.2 eV and 25%, with differences under 50% off and 85% right in sign). RPBE met it. Trends between faces are barely tested. No measured case had a halogen, a precursor or a large ligand, or was on Mo or a silicide.", "A random 162 steps were searched again on PET-MAD alone, about three times as hard and from another seed. In rev-vdW-DF2 its top was over 0.1 eV lower (about 14% of a typical barrier) in 24, and that much higher in 11. Only 10 of the lower ones were converged saddles that lead to the products, and those were at most 0.5 eV lower.", "As a test of the program alone, VASP made r²SCAN+rVV10 single points on the same structures for 1099 steps of smaller fragments without spin. Its barriers differed from our DFT code's by a mean 0.004 eV (0.6% of their mean size), and by at most 0.03."], "outcome": "The top is a saddle that was converged on DFT's forces, with a negative curvature along its mode. DFT relaxations from its two sides gave the structures before and after it. Those could stop at 0.05 eV/Å, so either may be a shelf and no true minimum.", "top_above_the_reactants_eV": {"rev-vdW-DF2": 1.38, "r²SCAN+rVV10": 1.41, "optB88-vdW": 1.46, "RPBE": 1.53, "range": "0.15 eV, 10% of their mean size (0.08 eV without RPBE)"}, "top_above_the_free_molecule_eV": {"rev-vdW-DF2": 0.25, "r²SCAN+rVV10": 0.1, "optB88-vdW": 0.31, "RPBE": 0.96, "range": "0.86 eV, 212% of their mean size (0.21 eV without RPBE)", "signs": "agree"}, "reaction_energy_eV": {"rev-vdW-DF2": 0.43, "r²SCAN+rVV10": 0.36, "optB88-vdW": 0.38, "RPBE": 0.35, "range": "0.08 eV, 21% of their mean size (0.07 eV without RPBE)", "signs": "agree"}, "rates": {"about": "By transition-state theory, at kT/h over the highest in free energy of the top and the two sides, with no tunnelling, diffusion or count of equivalent paths. Where two fragments meet, a constant is per site, and is to be multiplied by both coverages. The adsorbate's atoms vibrate harmonically on a rigid slab, with imaginary modes and those under 50 cm⁻¹ raised to that, which understates the entropy of what is loosely bound.", "°C": [200, 300, 400], "forward": {"rev-vdW-DF2_zero_point_change_to_the_top_eV": -0.18, "rev-vdW-DF2_prefactor_over_the_top_at_300_°C_per_s": "3.4e+12", "log10_rate_constant_per_s": {"rev-vdW-DF2": [-0.3, 2.0, 3.6], "r²SCAN+rVV10": [-0.7, 1.7, 3.3], "optB88-vdW": [-1.1, 1.3, 3.0], "RPBE": [-1.9, 0.7, 2.5], "range": [1.6, 1.3, 1.1], "range_without_RPBE": [0.8, 0.7, 0.6]}}, "backward": {"rev-vdW-DF2_zero_point_change_to_the_top_eV": -0.06, "rev-vdW-DF2_prefactor_over_the_top_at_300_°C_per_s": "4.9e+11", "log10_rate_constant_per_s": {"rev-vdW-DF2": [2.3, 3.9, 5.0], "r²SCAN+rVV10": [1.2, 3.0, 4.3], "optB88-vdW": [0.9, 2.8, 4.1], "RPBE": [-0.2, 1.9, 3.3], "range": [2.5, 2.0, 1.7], "range_without_RPBE": [1.4, 1.1, 0.9]}}, "from_the_gas": {"about": "Of an ideal gas that is trapped at every collision, and then either leaves or takes this step, on 15 sites a nm².", "collisions_per_site_and_s_at_10_Pa": [15000.0, 14000.0, 13000.0], "log10_chance_per_collision": {"rev-vdW-DF2": [-5.8, -5.5, -5.2], "r²SCAN+rVV10": [-4.2, -4.2, -4.1], "optB88-vdW": [-6.5, -6.0, -5.7], "RPBE": [-13.4, -11.7, -10.5], "range": [9.2, 7.5, 6.4], "range_without_RPBE": [2.3, 1.8, 1.6]}}}, "in_rev-vdW-DF2": {"apart": {"C2H4*": "C to 1 Si (×2)", "CH2CH*": "C to 1 Si", "H*": "H to 1 Si"}, "along_the_path": {"before": {"eV_against_the_top_on_the_structures_mesh": -1.37, "parting_C1–H3_Å": 1.1, "bonded": "C to 1 Si (×2)"}, "top": {"eV_against_the_top_on_the_structures_mesh": 0.0, "parting_C1–H3_Å": 1.72, "bonded": "C to 1 Ni and 1 Si; H to 1 Ni and 1 Si; C to 1 Si"}, "after": {"eV_against_the_top_on_the_structures_mesh": -1.01, "parting_C1–H3_Å": 2.89, "bonded": "C to 1 Ni and 1 Si; H to 1 Si; C to 1 Si"}}, "at_the_top": {"bonds_to_the_slab_Å": {"C1–Si(s)": [1.88], "C1–Ni(s)": [2.2], "H3–Si(s)": [1.64], "H3–Ni(s)": [1.76], "C4–Si(s)": [1.98]}, "own_bonds_Å": {"C1–H2": 1.1, "C1–C4": 1.52, "C4–H5": 1.1, "C4–H6": 1.1}, "bader_charge_e": -1.62, "bader_charges_e": {"C1": -0.83, "H2": 0.05, "H3": -0.35, "C4": -0.55, "H5": 0.03, "H6": 0.03}, "work_function_eV": {"clean": 4.74, "with_it": 4.45}, "d_band_centre_of_the_bonded_atoms_when_clean_eV": -2.67, "largest_move_of_a_slab_atom_Å": 0.2, "wavenumbers_cm-1": "507i 175 270 343 479 505 621 677 874 977 1031 1060 1187 1347 1376 2907 2959 2985", "structure_Å": "C1 0.00 0.00 1.31; H2 0.40 0.72 2.03; H3 -0.59 1.54 0.80; C4 -1.30 -0.68 1.71; H5 -1.18 -1.75 1.95; H6 -1.76 -0.18 2.58; Ni(s) -0.54 0.65 -0.73; Si(s) 1.31 -0.61 0.11; Si(s) -0.61 2.99 0.03; Si(s) -2.42 -0.61 0.09"}}, "notes": ["No barrier was sought between the gas and its adsorbed state."], "run_times": ["a search for a fragment's poses with the learned potential PET-MAD (114 atoms): 351 s on 16 vCPUs (AMD EPYC).", "a search for a step's saddles with the learned potential PET-MAD (114 atoms): 1,881 s on 16 vCPUs (AMD EPYC).", "rev-vdW-DF2 search for a saddle and its ends in our DFT code, with the learned potential PET-MAD choosing the steps (114 atoms): 1,236 s on 16 vCPUs (AMD EPYC).", "rev-vdW-DF2 relaxation of a slab in our DFT code (108 atoms): 33 s on 16 vCPUs (AMD EPYC).", "rev-vdW-DF2 single point on a slab in our DFT code, with a search for lower electronic states, 3 runs (108 to 114 atoms): 26 to 462 s each on 16 vCPUs (AMD EPYC).", "r²SCAN+rVV10 single point on a slab in our DFT code, with a search for lower electronic states, 2 runs (108 to 114 atoms): 128 to 241 s each on 16 vCPUs (AMD EPYC).", "optB88-vdW single point on a slab in our DFT code, with a search for lower electronic states, 2 runs (108 to 114 atoms): 47 to 88 s each on 16 vCPUs (AMD EPYC).", "RPBE single point on a slab in our DFT code, with a search for lower electronic states, 2 runs (108 to 114 atoms): 45 to 101 s each on 16 vCPUs (AMD EPYC, Intel Xeon).", "searches for saddles and their ends with a learned potential, and not DFT (114 atoms): 17 s on one shared H100.", "rev-vdW-DF2 force constants of an adsorbate by finite differences in our DFT code (114 atoms): 573 s on 16 vCPUs (AMD EPYC)."]}